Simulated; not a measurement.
{"formula": "Ca2InBi3", "space_group": "C2/c", "property": "Bader charges", "method": {"name": "r²SCAN+rVV10, with Bader's analysis of the density", "program": "our DFT code", "known_error": "In our tests on over 100 crystals, our DFT code's and VASP's mean charges of an element differed by 0.01 e in the median, and by about 0.3 e at most, in perchlorates, where our DFT code's match a calculation with all the electrons."}, "notes": ["Sites are numbered by element in the order of the structure's list, and are given only where an element's atoms differ by 0.05 e or more.", "A Bader charge is not an oxidation state: in a salt it's usually smaller, and in an alloy it also counts how the atoms share the space.", "Our own script averages the atoms' charges, and gives any maximum of the density on a bond between two like atoms of a non-metal or metalloid to those atoms.", "Electrons between the atoms, as in an electride, count as an atom's unless the density has a maximum there.", "The values leave out spin–orbit coupling."], "values": {"mean_charges_e": {"Ca": 1.34, "In": 0.1, "Bi": -0.93}, "charges_of_unlike_sites_e": {"Bi1": -0.83, "Bi2": -0.97}, "mean_basin_volumes_Å3": {"Ca": 15.3, "In": 29.2, "Bi": 40.0}}, "structure": {"cell": {"a": 17.32, "b": 6.447, "c": 6.54, "beta": 99.84}, "sites": [["Ca", "8f", 0.158, 0.1374, 0.0681], ["In", "4e", 0, 0.4859, 0.25], ["Bi", "4e", 0, 0.9908, 0.25], ["Bi", "8f", 0.1804, 0.3695, 0.5783]], "relaxed_in": "r²SCAN+rVV10", "starting_structure": "a calculated one from the Alexandria database"}, "ground_state": {"method": "r²SCAN+rVV10", "program": "our DFT code", "energy_above_hull_meV_per_atom": 116, "magnetic_order": "none"}, "run_times": {"this_property": ["Our DFT code, r²SCAN+rVV10 single point with Bader charges (12 atoms, 288 k-points): 50 s on 16 vCPUs (Intel Xeon)."]}}